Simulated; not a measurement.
{"formula": "Na5V2N5", "space_group": "C2/m", "property": "Bader charges", "method": {"name": "r²SCAN, with Bader's analysis of the density", "program": "our DFT code", "known_error": "In our tests on over 100 crystals, our DFT code's and VASP's mean charges of an element differed by 0.01 e in the median, and by about 0.3 e at most, in perchlorates, where our DFT code's match a calculation with all the electrons."}, "notes": ["Sites are numbered by element in the order of the structure's list, and are given only where an element's atoms differ by 0.05 e or more.", "A Bader charge is not an oxidation state: in a salt it's usually smaller, and in an alloy it also counts how the atoms share the space.", "Our own script averages the atoms' charges, and gives any maximum of the density on a bond between two like atoms of a non-metal or metalloid to those atoms.", "The remaining notes are on the crystal's structure and ground state.", "The gap in r²SCAN is typically 20 to 30% too narrow, by our tests."], "structure": {"cell": {"a": 11.066, "b": 3.188, "c": 8.768, "beta": 105.04}, "sites": [["Na", "2a", 0, 0, 0], ["Na", "4i", 0.166, 0, 0.586], ["Na", "4i", 0.2662, 0, 0.8748], ["V", "4i", 0.467, 0, 0.6964], ["N", "2d", 0, 0.5, 0.5], ["N", "4i", 0.1248, 0, 0.2904], ["N", "4i", 0.4002, 0, 0.154]], "relaxed_in": "r²SCAN", "starting_structure": "a calculated one from the Alexandria database"}, "values": {"mean_charges_e": {"Na": 0.83, "V": 1.88, "N": -1.58}, "charges_of_unlike_sites_e": {"N1": -1.56, "N2": -1.66, "N3": -1.51}, "mean_basin_volumes_Å3": {"Na": 8.3, "V": 8.4, "N": 18.2}}, "ground_state": {"method": "r²SCAN", "program": "our DFT code", "energy_above_hull_meV_per_atom": 0, "magnetic_order": "none"}, "run_times": {"this_property": ["Our DFT code, r²SCAN single point with Bader charges (12 atoms, 288 k-points): 32 s on 4 vCPUs (Intel Xeon)."]}}